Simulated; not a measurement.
{"formula": "CaSc2Ag3", "space_group": "P4/mmm", "property": "relaxed structure and formation energy", "method": {"name": "r²SCAN", "program": "dft", "known_error": "On alloys and other crystals with few anions or none in our tests, it missed measured formation enthalpies by 0.05 eV per atom and volumes by 1.5% on average. Its competing phases and elements may have used any of our builds. Put on one zero, their energies agreed within 0.13 meV per atom in nine of ten, but about one magnetic run in fifty ended in another state."}, "notes": ["A learned potential took the relaxation's first steps, and DFT finished it. No distortion of lower symmetry was looked for, except any that an order of spins or orbitals brings, so the crystal may be unstable against one.", "The hull is built from a list of measured and predicted phases of these elements, in the same method. Most of those were relaxed by a learned potential and then loosely by DFT, which in a few left the potential's cell as it was.", "In our tests the cohesive energies of 22 transition metals missed by 0.4 eV per atom on average, and a compound carries its elements' errors in proportion.", "The states at the Fermi level are averaged over about 0.1 eV.", "A label such as Ag1 counts that element's sites, in the structure's order.", "The formation energy is relative to fcc Ca, hcp Sc (ferromagnetic in r²SCAN, unlike the real metal; the moments lower that metal by about 40 meV per Sc atom) and fcc Ag.", "Our list of phases has no other structure of this formula, so none was compared."], "structure": {"cell": {"a": 3.492, "c": 10.552}, "sites": [["Ca", "1a", 0, 0, 0], ["Sc", "2g", 0, 0, 0.3409], ["Ag", "1d", 0.5, 0.5, 0.5], ["Ag", "2h", 0.5, 0.5, 0.1973]], "relaxed_in": "r²SCAN", "before_relaxation": {"source": "a calculated one from the Alexandria database", "space_group": "P4/mmm", "cell": {"a": 3.496, "c": 10.715}, "sites": [["Ca", "1a", 0, 0, 0], ["Sc", "2g", 0, 0, 0.3402], ["Ag", "1d", 0.5, 0.5, 0.5], ["Ag", "2h", 0.5, 0.5, 0.1948]]}}, "values": {"formation_energy_eV_per_atom": -0.263, "energy_above_hull_meV_per_atom": 16, "cohesive_energy_eV_per_atom": 3.39, "band_gap_eV": 0.0, "states_at_fermi_level_per_eV_per_atom": 0.71, "unenhanced_sommerfeld_coefficient_mJ_per_K2_per_mol_of_atoms": 1.68, "density_g_per_cm3": 5.85, "volume_Å3_per_atom": 21.44, "magnetic_order": "none", "dimensions_of_bonding": 3, "is_polar": false, "nearest_neighbours_Å": {"Sc–Ag": 2.9, "Ca–Ag": 3.23}, "neighbours": {"Ca": "8 Ag at 3.23 Å, 4 Ca at 3.49 Å and 2 Sc at 3.60 Å", "Sc": "8 Ag (4 at 2.90 and 4 at 2.99 Å), 5 Sc (1 at 3.36 and 4 at 3.49 Å) and 1 Ca at 3.60 Å", "Ag1": "8 Sc at 2.99 Å and 6 Ag (2 at 3.19 and 4 at 3.49 Å)", "Ag2": "4 Sc at 2.90 Å, 5 Ag (1 at 3.19 and 4 at 3.49 Å) and 4 Ca at 3.23 Å"}, "lowest_mixture_of_other_formulas": [{"formula": "ScAg", "space_group": "Pm-3m", "share_of_atoms": 0.667, "formation_energy_eV_per_atom": -0.266, "structure_is_from": "the Materials Project"}, {"formula": "CaAg", "space_group": "Cmcm", "share_of_atoms": 0.333, "formation_energy_eV_per_atom": -0.306, "structure_is_from": "the Materials Project"}], "energy_above_that_mixture_meV_per_atom": 16}, "notes_on_the_results": {"notes": ["No lower state came from starting with parallel or opposed spins."]}, "run_times": {"relaxation_and_ground_state": ["The learned potential PET-MAD, first guess at the structure, which DFT may not use (6 atoms): 9 s on 4 vCPUs (AMD EPYC).", "r²SCAN single point, 11 runs: from 7 s (6 atoms, 256 k-points, light settings) to 31 s (12 atoms, 128 k-points, spin-polarised, light settings) on 4 vCPUs (AMD EPYC), summing to 3.3 min.", "r²SCAN relaxation (6 atoms, 288 k-points, 4 steps): 14 s on 4 vCPUs (AMD EPYC).", "r²SCAN relaxation (6 atoms, 726 k-points, 4 steps): 10 s on 16 vCPUs (AMD EPYC).", "r²SCAN single point with band energies (6 atoms, 384 k-points, bands at 164 k-points): 19 s on 4 vCPUs (AMD EPYC).", "Together these used 19 vCPU-minutes."]}}